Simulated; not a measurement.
{"property": "energy of a planar fault", "host": "InAs", "host_structure": "zinc-blende", "fault": "coherent twin boundary on (1 1 1)", "condition": "−3% of normal strain", "series": ["The coherent twin boundary on (1 1 1) in zinc-blende InAs, by normal strain"], "definition": "The energy is the excess over the perfect crystal, for each unit of the fault's area. The twin is a rotated one, which keeps the crystal's polarity. The strain lies along the normal, with the plane's lattice held. Every functional's energy is at r²SCAN's constant normal stress, and counts the work done against that, which is most of the strain's effect, so their agreement on it says little.", "method": "r²SCAN, with plane waves and PAW, in a periodic cell of 40 atoms with no vacuum, and two boundaries in its 68 Å. The stacking defines the structure, so none was searched for. The atoms and the cell relaxed along the normal, keeping the threefold symmetry. The plane waves faded out smoothly about a cutoff of 390 eV, with Gaussian smearing of 0.01 eV, and energies are taken to zero width. It was relaxed on 6×6×1 k-points, and its energy is on 11×11×1. The DFT code's search for lower electronic states ran on each final structure, and included magnetic ones. HSE06, PBEsol and LDA repeated it as single points on r²SCAN's structures, at 300, 300 and 300 eV. The structures were scaled by 0.996 for PBEsol and 0.986 for LDA, which brings the pure host to that functional's own volume. HSE06 took the coarser mesh, and its energies add r²SCAN's change from that to the finer one. TASK gave band edges alone. There is no spin–orbit coupling, and no vibration or temperature. Neighbours are listed out to 3.23 Å, or to 1.22 times the nearest one's distance if that is more.", "known_errors": "Against measured intrinsic, I2 and single Shockley faults in 20 semiconductors, the median error was 10% (6 mJ/m²) in r²SCAN, 11% in HSE06, 18% in PBEsol and 29% in LDA. r²SCAN missed by a factor of 1.7 to 4.6 in ZnO, where it was low, and in GaN, InN, BeO, ZnS and ZnSe, where it was high. Other stackings' energies weren't checked. Cells half as long again moved 14 faults' energies by 1.2 mJ/m² (0.5%) on average, and at most by 9 (2.5%). The effect of strain or of carriers hasn't been checked against measurements.", "fault_energy_mJ_per_m2": {"r2SCAN": 18.9, "HSE06": 16.4, "PBEsol": 19.3, "LDA": 21.0}, "agreement": "The methods agree on the sign. They span 4.6, or 24% of their mean size.", "band_edges": {"about": "These are one-electron levels of the repeated cell, with no exciton. Each shift is from the perfect crystal's edge, aligned by the atoms' potentials midway between faults, and a narrowing over the gap means that the bands overlap. r²SCAN looked for the edges at the crystal's valleys and along lines of the plane's zone, and the other functionals took its best k-points, which are in the cell's first two reciprocal vectors. A share is a level's within 4 Å of a fault's middle, where 20% of the atoms lie. A level that the fault binds weakly or repels depends on the faults' spacing, and on the field that their steps of potential leave between them. A shift away from the gap comes from the repetition, and a lone fault has none. Against 12 measured falls of an exciton's energy at stacking faults, HSE06's narrowing had a median error of 23% (0.03 eV). It was within 15% for six of seven faults in 4H-SiC and 78% too large for the (4,1) fault, and 31 to 52% too small in GaN, ZnO and GaAs. Other boundaries' levels weren't checked. Cells half as long again moved five narrowings by 0.02 eV (14%) on average, and more than doubled 3C-SiC's, which is polar.", "HSE06": {"perfect_gap_eV": 0.388, "narrowing_eV": -0.012, "last_filled_level": {"shift_eV": -0.003, "share_near_a_fault": 0.2, "k_in_the_plane": [0.0, 0.0]}, "first_empty_level": {"shift_eV": 0.009, "share_near_a_fault": 0.18, "k_in_the_plane": [0.0, 0.0]}}, "r2SCAN": {"perfect_gap_eV": 0.163, "narrowing_eV": 0.011, "last_filled_level": {"shift_eV": 0.015, "share_near_a_fault": 0.2, "k_in_the_plane": [0.025, 0.0]}, "first_empty_level": {"shift_eV": 0.004, "share_near_a_fault": 0.19, "k_in_the_plane": [0.0, 0.0]}}, "TASK": {"perfect_gap_eV": 0.717, "narrowing_eV": -0.014, "last_filled_level": {"shift_eV": -0.003, "share_near_a_fault": 0.2, "k_in_the_plane": [0.0, 0.0]}, "first_empty_level": {"shift_eV": 0.011, "share_near_a_fault": 0.18, "k_in_the_plane": [0.0, 0.0]}}, "agreement_on_the_narrowing": "The methods disagree on the sign. They span 0.025, or 203% of their mean size."}, "rise_in_an_electron's_potential_energy_across_the_fault_towards_the_cation_face_eV": {"r2SCAN": 0.017, "HSE06": 0.019, "PBEsol": 0.015, "LDA": 0.012}, "at_the_fault_r2SCAN": {"energy_for_each_cell_of_the_plane_meV": 19.1, "area_of_that_cell_ang2": 16.16, "on_the_coarser_mesh_mJ_per_m2": 18.8, "expansion_along_the_normal_ang": 0.011, "layers_by_cubic_or_hexagonal_stacking": "ccccchccccccccchcccc", "nearest_inequivalent_atoms": [{"element": "In", "height_ang": -4.74, "stacking": "cubic", "neighbours_ang": "1 As at 2.604, 3 As at 2.624", "bader_charge_e": 0.85}, {"element": "As", "height_ang": -2.13, "stacking": "cubic", "neighbours_ang": "1 In at 2.604, 3 In at 2.627", "bader_charge_e": -0.86}, {"element": "In", "height_ang": -1.31, "stacking": "hexagonal", "neighbours_ang": "1 As at 2.613, 3 As at 2.627", "bader_charge_e": 0.85}, {"element": "As", "height_ang": 1.31, "stacking": "hexagonal", "neighbours_ang": "1 In at 2.613, 3 In at 2.624", "bader_charge_e": -0.86}, {"element": "In", "height_ang": 2.12, "stacking": "cubic", "neighbours_ang": "1 As at 2.604, 3 As at 2.624", "bader_charge_e": 0.86}, {"element": "As", "height_ang": 4.73, "stacking": "cubic", "neighbours_ang": "1 In at 2.604, 3 In at 2.624", "bader_charge_e": -0.85}]}, "perfect_crystal_r2SCAN": {"space_group": "F-43m (216)", "unstrained_cell_to_which_the_indices_refer": {"a_ang": 6.109, "b_ang": 6.109, "c_ang": 6.109, "alpha": 90.0, "beta": 90.0, "gamma": 90.0}, "bulk_modulus_at_fixed_shape_and_sites_GPa": 57, "unstrained_gap_eV": 0.09, "stress_xx_yy_zz_GPa_tension_positive": [-1.1, -1.1, -3.4], "atoms": [{"element": "As", "neighbours_ang": "1 In at 2.604, 3 In at 2.624", "bader_charge_e": -0.85}, {"element": "In", "neighbours_ang": "1 As at 2.604, 3 As at 2.624", "bader_charge_e": 0.85}]}, "structure_r2SCAN": {"space_group": "P6_3mc (186)", "cell_ang": [[4.32, 0.0, 0.0], [2.16, 3.741, 0.0], [0.0, 0.0, 68.448]], "atoms_ang": ["In 0.000 0.000 -0.011", "As 0.000 0.000 2.594", "In 4.320 2.494 3.410", "As 4.320 2.494 6.014", "In 2.160 1.247 6.831", "As 2.160 1.247 9.435", "In 0.000 0.000 10.251", "As 0.000 0.000 12.856", "In 4.320 2.494 13.672", "As 4.320 2.494 16.276", "In 2.160 1.247 17.100", "As 2.160 1.247 19.714", "In 4.320 2.494 20.531", "As 4.320 2.494 23.134", "In 0.000 0.000 23.951", "As 0.000 0.000 26.555", "In 2.160 1.247 27.371", "As 2.160 1.247 29.976", "In 4.320 2.494 30.792", "As 4.320 2.494 33.397", "In 0.000 0.000 34.213", "As 0.000 0.000 36.818", "In 2.160 1.247 37.634", "As 2.160 1.247 40.238", "In 4.320 2.494 41.054", "As 4.320 2.494 43.659", "In 0.000 0.000 44.475", "As 0.000 0.000 47.080", "In 2.160 1.247 47.896", "As 2.160 1.247 50.499", "In 4.320 2.494 51.324", "As 4.320 2.494 53.938", "In 2.160 1.247 54.755", "As 2.160 1.247 57.358", "In 0.000 0.000 58.174", "As 0.000 0.000 60.779", "In 4.320 2.494 61.595", "As 4.320 2.494 64.200", "In 2.160 1.247 65.016", "As 2.160 1.247 67.621"]}, "run_times": ["r²SCAN relaxation of the perfect crystal, in the DFT code (2 atoms): 10 s on 8 vCPUs (AMD EPYC).", "r²SCAN relaxation of a fault, with single points of it and of the perfect crystal, in the DFT code (40 atoms): 314 s on 16 vCPUs (AMD EPYC).", "HSE06 single points on r²SCAN's structures, in the DFT code (40 atoms): 893 s on 16 vCPUs (AMD EPYC).", "PBEsol search for the perfect crystal's volume, in the DFT code (2 atoms): 4 s on 8 vCPUs (AMD EPYC).", "PBEsol single points on r²SCAN's structures, in the DFT code (40 atoms): 188 s on 16 vCPUs (AMD EPYC).", "LDA search for the perfect crystal's volume, in the DFT code (2 atoms): 4 s on 8 vCPUs (AMD EPYC).", "LDA single points on r²SCAN's structures, in the DFT code (40 atoms): 435 s on 16 vCPUs (Intel Xeon Platinum 8488C).", "TASK single points on r²SCAN's structures, in the DFT code (40 atoms): 1,186 s on 16 vCPUs (Intel Xeon)."]}